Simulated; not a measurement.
{"formula": "Ba4SnS5", "space_group": "I4", "property": "refractive index and optical absorption", "method": {"name": "r²SCAN+rVV10 by independent particles, moved to HSE06's gap, without excitons, local fields, phonons or spin–orbit coupling", "program": "dft", "known_error": "In our tests on 54 crystals with direct gaps over 1.2 eV, it missed the refractive index measured below the gap by 3% on average, while Abbe numbers were about a quarter too high, and absorption near the edge was often only half the measured."}, "notes": ["The onsets share the error of HSE06's gap. In our tests on 150 semiconductors to which it gave 1 to 4 eV, HSE06 missed the measured gap by 0.3 eV on average, and was up to about 1 eV too narrow in ionic ones.", "Coordinates of k are in the reciprocal axes of the conventional cell.", "The remaining notes are on the crystal's structure and ground state.", "The gap in r²SCAN+rVV10 is typically 20 to 30% too narrow, by our tests."], "caution": "Some of these results are doubtful; see the notes after them.", "structure": {"cell": {"a": 9.921, "c": 6.36}, "sites": [["Ba", "8c", 0.1002, 0.2979, 0], ["Sn", "2a", 0, 0, 0.4881], ["S", "2a", 0, 0, 0.0888], ["S", "8c", 0.0968, 0.2942, 0.499]], "relaxed_in": "r²SCAN+rVV10", "starting_structure": "a calculated one from the Alexandria database"}, "values": {"refractive_index_at_long_wavelengths": 2.31, "electronic_permittivity": 5.33, "refractive_index_at_589_nm": 2.47, "refractive_index_at_589_nm_by_polarisation": {"across c": 2.47, "along c": 2.46}, "birefringence_at_long_wavelengths": 0.027, "birefringence_at_589_nm": 0.008, "abbe_number": null, "onset_of_direct_absorption_at_1_per_μm_eV": 3.16, "onset_above_band_gap_eV": 0.63, "onset_of_direct_absorption_at_10_per_μm_eV": 3.22, "direct_absorption_at_589_nm_per_μm": 0, "efficiency_of_an_ideal_solar_cell_0.5_μm_thick_by_direct_absorption_percent": 2.9}, "ground_state": {"method": "r²SCAN+rVV10", "program": "dft", "energy_above_hull_meV_per_atom": 41, "magnetic_order": "none"}, "notes_on_the_results": {"notes": ["Every transition is moved up by 0.53 eV, which makes the least direct gap 2.94 eV, as in HSE06. The band gap in HSE06 is 2.53 eV, and without phonons nothing is absorbed between the two.", "The transition across r²SCAN+rVV10's least direct gap, at the zone-boundary point k = (1, 0, 0), is forbidden or nearly so: its Kane energy 2|p|²/m is under 0.01 eV. The first transition at that point whose mean Kane energy is 1 eV or more lies 0.73 eV higher.", "The polarisations' onsets lie close together: their spread, from where one reaches 1 per μm to where all do, is 0.01 eV.", "Up to 10 eV, the mean ε₂, smoothed, has peaks of 2.6 at 3.3 eV, 10 at 5.0 eV and 5.9 at 7.3 eV.", "The mean index rises by 0.1475 from 656 to 486 nm, for an Abbe number of 10.0, which doesn't count, since with phonons the crystal would absorb some of that light across its indirect gap.", "Sunlight (AM1.5G) offers 5.8 mA/cm² above the band gap of 2.53 eV, of which a film 500 nm thick on a mirror, with no reflection at its front, absorbs 1.4 by direct transitions. With only the radiative loss of a perfect absorber with that gap, a film's efficiency would be 2.9%. With so indirect a gap a real film also absorbs with a phonon's help, as silicon does, and could be far more efficient."]}, "run_times": {"this_property": ["HSE06 single point with band energies (10 atoms, 45 k-points, bands at 5 k-points): 57 s on 16 vCPUs (Intel Xeon).", "r²SCAN+rVV10 single point with independent-particle optics, 2 runs (10 atoms, 48 k-points): 38 s (1 k-point for the optics, 40 empty bands) and 8.0 min (75 empty bands) on 4 vCPUs (AMD EPYC).", "Together these used 50 vCPU-minutes."]}}